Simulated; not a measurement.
{"formula": "KTi3Bi5", "space_group": "P6/mmm", "property": "plasma frequency and Fermi velocity", "method": {"name": "r²SCAN+rVV10", "program": "The DFT code and BoltzTraP2 26.3.1", "known_error": "In our tests on 28 metals, its plasma frequencies missed the measured ones by 13% in the median and were mostly too high, most of all in the magnets Fe and FeSn, at 1.7 and 2.6 times the measured."}, "notes": ["BoltzTraP2 interpolated the bands from 1122 irreducible k-points. The sums over the Fermi surface are at 300 K, without spin–orbit coupling. The plasma frequency is Drude's, unscreened. All electrons are taken to have one mean free path λ, which isn't calculated. Correlations that make electrons heavier are left out."], "structure": {"cell": {"a": 5.753, "c": 9.129}, "sites": [["K", "1a", 0, 0, 0], ["Ti", "3g", 0.5, 0, 0.5], ["Bi", "1b", 0, 0, 0.5], ["Bi", "4h", "1/3", "2/3", 0.2318]], "relaxed_in": "r²SCAN+rVV10", "starting_structure": "a calculated one from the Open Quantum Materials Database"}, "values": {"plasma_frequency_eV": 3.87, "rms_fermi_velocity_1e5_m_per_s": 6.02, "resistivity_times_mean_free_path_1e-16_ohm_m2": 21.5, "lowest_plasma_frequency_eV": 1.11, "highest_plasma_frequency_eV": 4.67, "resistivity_times_mean_free_path_along_best_axis_1e-16_ohm_m2": 14.8, "resistivity_times_mean_free_path_along_worst_axis_1e-16_ohm_m2": 240}, "ground_state": {"method": "r²SCAN+rVV10", "program": "dft", "energy_above_hull_meV_per_atom": 0, "magnetic_order": "none"}, "notes_on_the_results": {"notes": ["The plasma frequency is 4.67 eV in the ab plane and 1.11 along c, with a root mean square of 3.87. On their own k-mesh, these sums have 0.46 states per eV and atom at the Fermi level.", "The resistivity times λ is 14.8 × 10⁻¹⁶ Ω m² in the ab plane and 240 along c, with a harmonic mean of 21.5."]}, "run_times": {"this_property": ["r²SCAN+rVV10 single point with band energies (9 atoms, 245 k-points, bands at 30 k-points): 11 s on 4 vCPUs (AMD EPYC).", "r²SCAN+rVV10 single point with band energies, 8 runs (9 atoms, 245 k-points): from 5 s (bands at 95 k-points) to 20 s (bands at 1,122 k-points) on 16 vCPUs (AMD EPYC), summing to 81 s.", "BoltzTraP2, band interpolation and Boltzmann transport, 5 runs (9 atoms, 6 bands): from 3 s (30 irreducible k-points) to 13 s (1,122 irreducible k-points) on 4 vCPUs (Intel Xeon), summing to 29 s.", "Together these used 24 vCPU-minutes."]}}